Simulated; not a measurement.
{"formula": "Cs2MgFe(CN)6", "space_group": "Fm-3m", "property": "phonon spectrum", "method": {"name": "harmonic phonons by finite displacements in r²SCAN", "program": "The DFT code for the forces and phonopy 4.13 for the interpolation, with our own scripts for the force constants and sums", "known_error": "In our tests of r²SCAN on insulators without moments, the highest optical frequency at Γ, without any longitudinal shift, was typically 1.3% from the measured one (91 crystals) and the entropy at 298 K 1.2% (62), with nine in ten within about 6 and 4%, but one soft polar mode was 30% too low."}, "notes": ["The force constants are from frozen waves at 6 distinct wavevectors, on a superlattice that is at least 20 Å across.", "The LO–TO splitting is from Born charges and ε∞ found by perturbation theory with r²SCAN.", "The sums over the modes are given whether or not the crystal survives to each temperature, and leave out anharmonicity and thermal expansion.", "An instability between the calculated wavevectors could be missed, as could a weak one to a uniform strain.", "The Debye temperature is that of a Debye spectrum with the same mean frequency, and can lie far from the usual one, which rests on the sound waves.", "The dispersion's lines are in the reciprocal axes of the conventional cell, and run from Γ up to the wave that doubles the primitive cell. A point with * is interpolated, which is least sure for the lowest branches, and can make a real mode imaginary. At ζ = 0 the longitudinal modes have their shift for that direction.", "The remaining notes are on the crystal's structure and ground state.", "The gap in r²SCAN is typically 20 to 30% too narrow, by our tests."], "values": {"has_imaginary_modes": false, "highest_frequency_cm-1": 2199, "optical_frequencies_at_gamma_cm-1": [40, 40, 40, 45, 45, 45, 48, 48, 48, 162, 162, 162, 233, 233, 233, 234, 234, 234, 302, 302, 302, 368, 368, 368, 472, 472, 495, 498, 498, 498, 508, 508, 508, 544, 544, 544, 629, 629, 629, 2128, 2128, 2128, 2139, 2139, 2199], "frequencies_at_zone_boundary_cm-1": {"X": [32, 32, 32, 42, 42, 47, 55, 60, 60, 91, 111, 111, 163, 165, 165, 180, 184, 184, 207, 207, 239, 312, 312, 328, 368, 386, 386, 470, 471, 494, 497, 497, 498, 509, 510, 510, 540, 540, 545, 630, 630, 635, 2128, 2128, 2131, 2138, 2158, 2198], "L": [36, 36, 37, 37, 42, 43, 87, 87, 95, 128, 128, 128, 151, 151, 164, 172, 173, 173, 227, 227, 247, 286, 286, 330, 375, 382, 382, 474, 474, 490, 506, 506, 506, 509, 510, 510, 542, 542, 544, 626, 626, 634, 2123, 2123, 2143, 2143, 2149, 2199]}, "dispersion_cm-1": {"(ζ, 0, 0)": {"ζ = 0": [0, 0, 0, 40, 40, 40, 45, 45, 45, 48, 48, 70, 162, 162, 162, 233, 233, 234, 234, 234, 234, 302, 302, 337, 368, 368, 368, 471, 471, 495, 498, 498, 506, 508, 508, 508, 544, 544, 544, 629, 629, 635, 2128, 2128, 2139, 2139, 2149, 2199], "ζ = 1/2": [23, 23, 36, 40, 40, 46, 49, 51, 51, 85, 85, 140, 156, 156, 163, 184, 213, 213, 224, 224, 237, 306, 306, 319, 367, 379, 379, 471, 474, 492, 498, 498, 508, 509, 509, 509, 542, 542, 544, 630, 630, 634, 2128, 2128, 2134, 2138, 2154, 2199], "ζ = 1": [32, 32, 32, 42, 42, 47, 55, 60, 60, 91, 111, 111, 163, 165, 165, 180, 184, 184, 207, 207, 239, 312, 312, 328, 368, 386, 386, 470, 471, 494, 497, 497, 498, 509, 510, 510, 540, 540, 545, 630, 630, 635, 2128, 2128, 2131, 2138, 2158, 2198]}, "(ζ, ζ, 0)": {"ζ = 0": [0, 0, 0, 40, 40, 40, 45, 45, 45, 48, 48, 70, 162, 162, 162, 233, 233, 234, 234, 234, 234, 302, 302, 337, 368, 368, 368, 471, 471, 495, 498, 498, 506, 508, 508, 508, 544, 544, 544, 629, 629, 635, 2128, 2128, 2139, 2139, 2149, 2199], "ζ = 1/2": [29, 36, 37, 37, 44, 46, 59, 83, 87, 89, 128, 136, 146, 153, 171, 176, 180, 197, 219, 223, 235, 290, 312, 321, 376, 380, 381, 472, 474, 491, 498, 506, 508, 508, 509, 511, 542, 543, 543, 627, 631, 633, 2123, 2129, 2134, 2143, 2153, 2199], "ζ = 1": [32, 32, 32, 42, 42, 47, 55, 60, 60, 91, 111, 111, 163, 165, 165, 180, 184, 184, 207, 207, 239, 312, 312, 328, 368, 386, 386, 470, 471, 494, 497, 497, 498, 509, 510, 510, 540, 540, 545, 630, 630, 635, 2128, 2128, 2131, 2138, 2158, 2198]}, "(ζ, ζ, ζ)": {"ζ = 0": [0, 0, 0, 40, 40, 40, 45, 45, 45, 48, 48, 70, 162, 162, 162, 233, 233, 234, 234, 234, 234, 302, 302, 337, 368, 368, 368, 471, 471, 495, 498, 498, 506, 508, 508, 508, 544, 544, 544, 629, 629, 635, 2128, 2128, 2139, 2139, 2149, 2199], "ζ = 1/4*": [30, 30, 39, 39, 40, 43, 67, 69, 69, 78, 78, 102, 149, 163, 163, 206, 206, 213, 231, 231, 245, 294, 294, 332, 371, 375, 375, 473, 473, 492, 501, 501, 507, 508, 509, 509, 543, 543, 544, 628, 628, 635, 2126, 2126, 2140, 2140, 2149, 2199], "ζ = 1/2": [36, 36, 37, 37, 42, 43, 87, 87, 95, 128, 128, 128, 151, 151, 164, 172, 173, 173, 227, 227, 247, 286, 286, 330, 375, 382, 382, 474, 474, 490, 506, 506, 506, 509, 510, 510, 542, 542, 544, 626, 626, 634, 2123, 2123, 2143, 2143, 2149, 2199]}}, "density_of_states": {"bin_width_cm-1": 200, "percent_of_modes": [36, 20, 25, 6, 0, 0, 0, 0, 0, 0, 12]}, "mean_frequency_cm-1": 530, "mean_frequency_by_element_cm-1": {"Cs": 39, "Mg": 313, "Fe": 362, "C": 742, "N": 545}, "debye_temperature_of_the_mean_frequency_K": 1016, "widest_gap_cm-1": 1488, "branch_groups": [{"branches": 21, "range_cm-1": [0, 247], "kinetic_energy_percent": {"N": 48, "Cs": 29, "C": 14}}, {"branches": 3, "range_cm-1": [286, 337], "kinetic_energy_percent": {"Mg": 68, "N": 15}}, {"branches": 3, "range_cm-1": [367, 386], "kinetic_energy_percent": {"C": 65, "N": 34}}, {"branches": 2, "range_cm-1": [470, 474], "kinetic_energy_percent": {"C": 47, "N": 46}}, {"branches": 7, "range_cm-1": [490, 511], "kinetic_energy_percent": {"C": 62, "N": 31}}, {"branches": 3, "range_cm-1": [540, 545], "kinetic_energy_percent": {"C": 89, "N": 11}}, {"branches": 3, "range_cm-1": [626, 635], "kinetic_energy_percent": {"C": 53, "Fe": 37}}, {"branches": 5, "range_cm-1": [2123, 2158], "kinetic_energy_percent": {"C": 54, "N": 46}}, {"branches": 1, "range_cm-1": [2198, 2199], "kinetic_energy_percent": {"C": 56, "N": 44}}], "zero_point_energy_meV_per_atom": 98.5, "vibrational_free_energy_meV_per_atom": {"50 K": 98, "100 K": 94, "200 K": 80, "298 K": 59, "600 K": -38, "1000 K": -219}, "vibrational_entropy_J_per_K_mol_atoms": {"50 K": 4.2, "100 K": 9.2, "200 K": 17.3, "298 K": 23.8, "600 K": 37.4, "1000 K": 48.7}, "isochoric_heat_capacity_J_per_K_mol_atoms": {"50 K": 5.3, "100 K": 9.1, "200 K": 14.6, "298 K": 17.7, "600 K": 21.1, "1000 K": 22.8}, "isochoric_specific_heat_at_298_K_J_per_g_K": 0.563, "mean_on_site_force_constant_N_per_m": {"Cs": 13, "Mg": 157, "Fe": 608, "C": 716, "N": 640}, "rms_displacement_along_one_axis_at_298_K_Å": {"Cs": 0.2, "Mg": 0.097, "Fe": 0.09, "C": 0.116, "N": 0.156}, "rms_displacement_along_one_axis_at_0_K_Å": {"Cs": 0.058, "Mg": 0.053, "Fe": 0.04, "C": 0.064, "N": 0.078}}, "structure": {"cell": {"a": 10.385}, "sites": [["Cs", "8c", 0.25, 0.25, 0.25], ["Mg", "4a", 0, 0, 0], ["Fe", "4b", 0.5, 0.5, 0.5], ["C", "24e", 0.3192, 0, 0], ["N", "24e", 0.2068, 0, 0]], "relaxed_in": "r²SCAN", "starting_structure": "a calculated one from the Materials Project"}, "ground_state": {"method": "r²SCAN", "program": "dft", "energy_above_hull_meV_per_atom": 0, "magnetic_order": "none"}, "notes_on_the_results": {"notes": ["The optical frequencies at Γ are without the shift of the longitudinal modes, which takes none above the highest.", "The zone's boundary is listed only where a wave doubles the cell. The softest mode there has 100% of its kinetic energy on Cs, and moves the atoms mostly across the wavevector. Cs moves furthest."]}, "run_times": {"this_property": ["r²SCAN single point, 7 runs (16 atoms, 4×4×4 k-mesh): 11 to 35 s each on 4 vCPUs (AMD EPYC), summing to 3.1 min.", "r²SCAN single point, 30 runs: from 17 s (32 atoms, 32 k-points) to 44 s (64 atoms, 16 k-points) on 16 vCPUs (AMD EPYC), summing to 14 min.", "r²SCAN DFPT permittivity and Born charges with their ground state (16 atoms, 3×3×3 k-mesh, further k-points of its own for the field's response): 19 s on 4 vCPUs (AMD EPYC).", "phonopy, phonon spectrum and thermal properties from given force constants (16 atoms): 3 s on 4 vCPUs (AMD EPYC).", "phonopy, phonon density of states from given force constants (16 atoms): 3 s on 4 vCPUs (AMD EPYC).", "phonopy, phonon dispersion from given force constants (16 atoms): 2 s on 4 vCPUs (AMD EPYC).", "Together these used 4.1 vCPU-hours."]}}